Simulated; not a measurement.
{"formula": "AuZn", "space_group": "P2/m", "property": "orbital make-up of the electronic states", "method": {"name": "r²SCAN, with Löwdin's projections of the states", "program": "our DFT code", "known_error": "In our tests on 61 crystals, our DFT code and VASP agreed within 0.05 eV on a centre and 1 point on a share nine times in ten, but another choice of orbitals often changes a share by 10 to 60% of itself, and typically moves a centre by 0.1 eV, or by 0.3 for an early metal's d and 0.7 for a metal's p."}, "notes": ["Our DFT code projects the states on free atoms' orbitals, made orthogonal by Löwdin's method, and our own script averages over energy, so counts and shares are approximate.", "A shell's centre is the mean energy of the middle 80% of its filled states, over all its element's atoms, and its marks are the means around their 10% and 90% points. Its count includes its share of the bonds, so a formally empty shell has one too.", "In our tests against measurement (in arXiv:1505.05245 and arXiv:2007.11150), r²SCAN put the d states of Zn and Cd 1.6 to 3.2 eV too high.", "Energies are from the Fermi level, and states are counted down to −12 eV, or −17 for Zn 3d. A shell may have gaps between its marks, so its centre is a mean and needn't be a level. Weight in a distant band can pull a mark far out, and the centre too.", "Densities of states are of both spins, and are converged to about 5%, except beside narrow peaks and in dips. Those at the Fermi level are averaged over about 0.1 eV, so beside a steep edge they take in its tail.", "These states are calculated without spin–orbit coupling, which would split Au 5d.", "The remaining notes are on the crystal's structure and ground state.", "A real form can lie above another if it is made at high pressure or temperature. DFT can also misrank two forms, as r²SCAN puts rutile above anatase, and hcp Co above bcc."], "caution": "Some of these results are doubtful; see the notes after them.", "values": {"filled_shells": {"Au 5d": {"electrons_per_atom": 9.8, "centre_eV": -5.15, "lower_mark_eV": -7.2, "upper_mark_eV": -3.8}, "Zn 3d": {"electrons_per_atom": 10.0, "centre_eV": -7.94, "lower_mark_eV": -8.4, "upper_mark_eV": -6.8}}, "states_at_the_fermi_level_per_eV_per_atom": 0.22, "mean_states_per_eV_per_atom_in_ranges_from_the_fermi_level": {"−1.5 to 0 eV": 0.26, "−0.3 to 0 eV": 0.22, "0 to 0.3 eV": 0.22, "0 to 1.5 eV": 0.21}, "shares_at_the_fermi_level_percent": {"Au 5d": 12, "Zn 3d": 1, "the rest": 87}, "states_at_the_fermi_level_per_eV_per_atom_of_its_element": {"Au 5d": 0.052, "Zn 3d": 0.004}}, "structure": {"cell": {"a": 4.477, "b": 3.128, "c": 7.069, "beta": 108.84}, "sites": [["Au", "1a", 0, 0, 0], ["Au", "2m", 0.3155, 0, 0.6678], ["Zn", "1e", 0.5, 0.5, 0], ["Zn", "2n", 0.1864, 0.5, 0.3343]], "relaxed_in": "r²SCAN", "starting_structure": "a calculated one from the Open Quantum Materials Database"}, "ground_state": {"method": "r²SCAN", "program": "our DFT code", "energy_above_hull_meV_per_atom": 10, "magnetic_order": "none"}, "notes_on_the_results": {"notes": ["Within 1.5 eV of the Fermi level the density of states, per eV and atom and averaged over about 0.1 eV, is highest (0.29) at the lower end of that range. Within 1.5 eV of the Fermi level it is lowest (0.20) at +0.85 eV.", "The rest of the states lies in shells that aren't named, such as most elements' outer s, or in no orbital, as between the atoms. At the Fermi level it is so large that the named shells are a poor description. Most metals' empty p shells aren't projected on, so their neighbours' counts and shares take in part of that weight.", "The remaining notes are on the crystal's structure and ground state.", "The crystal lies 10 meV per atom above another structure of this formula, one built by analogy with a form of AuBe, in space group P2_13."]}, "run_times": {"this_property": ["Our DFT code, r²SCAN single point with density of states (6 atoms, 528 k-points, 3,360-point k-mesh for the density of states): 33 s on 16 vCPUs (Intel Xeon)."]}}